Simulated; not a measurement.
{"material": "amorphous Hf₇₈Ba₁₁Si₁₁ oxide", "family": "optical oxide films and glasses", "design": {"base": "Hf", "second": "Si", "second_percent": 11, "third": "Ba", "third_percent": 11, "fourth": null, "fourth_percent": 0}, "nominal_atomic_percent": {"Ba": 3.81, "Hf": 26.99, "O": 65.4, "Si": 3.81}, "method": "One cell of this glass, which learned potentials quenched from the melt and DFT then relaxed. One cell's values scatter about the glass's. Springs kept the hot anions from pairing. So fast a quench leaves more disorder than a real glass has, and the composition may really crystallise or unmix. VASP then calculated the cells in r²SCAN+rVV10 at one k-point, without spin. A cell counts as relaxed if no force is over 0.15 eV/Å. A learned potential proposes how the ions follow a strain or a field, and directions in which it slides are pinned. That can leave one cell's modulus a fifth too high. The moduli are Voigt's averages, an upper bound. Neighbours are counted within 1.32 times the cation's usual distance to its three nearest anions, and their means are over the cations. The mean bond length averages each kind of bond's median. The formation energy is from the elements' crystals and molecules, whose runs had their own cutoff and k-meshes, with no correction. The electrons' responses are plain r²SCAN's. The spectrum is of independent electrons on a finer mesh, with the empty bands raised by HSE06's shift. Tauc's line is fitted where α is 30,000 to 200,000 per cm, and no gap is given where it ends well below the cells' lowest transitions. The index is at 633 nm, from ε∞ in a finite field, with that spectrum's dispersion.", "check_against_measurements": {"summary": "Against measurements on dense films and bulk glasses of oxides and oxynitrides, this method's mean error, and its root-mean-square error in a change, were: density 1% low and 5% (45 cases); Young's modulus 18% low and 21% (29 cases); index 1% high and 3% (34 cases); dielectric constant κ 3% low and 37% (76 cases); Tauc gap 13% low and 23% (31 cases, and 1 with no value). Over amorphous materials of all sorts, they were 1% high and 2% for 50 bond lengths, and 1% high and 13% for 53 coordination numbers. No formation energy or thermal conductivity was compared.", "properties": {"density": {"bar": "met", "least_change_taken_as_resolved": "12%"}, "Young's modulus": {"bar": "missed, with an error in a change of 21% (23% among films), against a bar of 11% and 64% for predicting no change", "least_change_taken_as_resolved": "26%"}, "refractive index": {"bar": "missed, with an error in a change of 4.1% among films, against a bar of 3.5% and 19% for predicting no change", "least_change_taken_as_resolved": "7%"}, "dielectric constant κ": {"bar": "missed, with an error in a change of 37% (45% among films), against a bar of 15% and 90% for predicting no change", "least_change_taken_as_resolved": "57%"}, "Tauc gap": {"bar": "missed, with an error in a change of 23%, against a bar of 9% and 39% for predicting no change", "least_change_taken_as_resolved": "26%"}, "mean bond length": {"bar": "missed, with an error in a change of 2.7% among films, against a bar of 2% and 22% for predicting no change", "least_change_taken_as_resolved": "4%"}, "mean coordination number": {"bar": "missed, with an error in a change of 13% (15% among films), against a bar of 10% and 69% for predicting no change", "least_change_taken_as_resolved": "17%"}}}, "atoms_in_the_cell": {"Ba": 4, "Hf": 27, "O": 66, "Si": 4}, "density_g_per_cm3": 8.078, "youngs_modulus_gpa": 120.68, "mean_coordination": 6.514, "mean_bond_length_angstrom": 2.195, "formation_energy_ev_per_atom": -3.606, "bulk_modulus_gpa": 98.753, "shear_modulus_gpa": 46.547, "failures": [], "structure_from_the_learned_potential": {"cubic_cell_side_angstrom": 11.111, "positions_angstrom": {"Ba": [[8.011, 7.07, 0.429], [0.724, 8.074, 4.314], [4.885, 1.571, 8.542], [9.179, 3.654, 9.606]], "Hf": [[10.102, 0.599, 4.716], [6.163, 1.528, 4.891], [4.367, 6.288, 1.802], [2.528, 0.031, 0.911], [0.903, 4.759, 6.703], [6.175, 7.728, 8.201], [6.702, 7.122, 4.093], [0.537, 2.4, 2.07], [8.09, 9.817, 3.037], [1.498, 8.381, 0.407], [3.634, 6.602, 6.375], [5.689, 1.077, 1.222], [8.886, 6.356, 7.004], [1.481, 1.687, 7.1], [7.807, 10.055, 6.131], [4.03, 9.842, 6.474], [1.8, 3.104, 9.992], [3.287, 4.156, 4.294], [6.68, 4.03, 2.332], [2.729, 0.901, 4.174], [4.584, 9.4, 2.755], [9.906, 4.142, 4.362], [3.451, 5.89, 9.593], [6.387, 4.614, 7.0], [4.722, 9.403, 10.339], [0.974, 5.485, 1.323], [8.115, 10.603, 10.102]], "O": [[0.104, 0.347, 7.758], [0.522, 10.188, 0.598], [8.999, 0.899, 6.486], [8.731, 10.181, 8.121], [4.014, 0.446, 2.348], [5.145, 5.525, 11.005], [0.39, 7.338, 1.753], [2.586, 5.433, 2.552], [2.053, 1.879, 0.51], [8.997, 10.004, 0.716], [10.116, 2.203, 3.523], [2.801, 6.724, 0.393], [2.378, 1.543, 8.878], [5.039, 5.892, 7.934], [6.399, 10.36, 2.028], [4.422, 7.681, 9.388], [4.664, 7.471, 3.542], [2.128, 5.73, 5.2], [7.242, 6.043, 5.683], [6.88, 0.789, 10.709], [6.319, 2.757, 6.37], [8.31, 7.839, 3.014], [3.096, 0.557, 6.472], [3.833, 10.216, 4.457], [4.39, 0.237, 11.002], [11.063, 4.547, 2.808], [5.446, 2.961, 0.499], [2.367, 3.358, 6.185], [0.568, 7.838, 9.831], [2.05, 2.788, 3.437], [6.471, 6.129, 2.319], [6.36, 3.804, 9.113], [2.696, 9.209, 2.05], [4.749, 5.057, 5.525], [10.672, 6.002, 8.13], [6.691, 9.134, 4.421], [4.776, 4.423, 2.816], [0.654, 3.377, 8.308], [2.728, 9.623, 10.532], [8.423, 4.446, 7.171], [10.155, 5.897, 10.784], [7.814, 8.203, 6.884], [1.401, 5.366, 10.071], [10.879, 3.264, 5.866], [3.569, 3.897, 9.708], [4.3, 2.171, 4.541], [2.642, 8.418, 6.223], [6.859, 9.004, 9.878], [7.428, 4.401, 0.408], [7.614, 6.416, 8.672], [8.033, 4.252, 3.731], [2.408, 5.915, 7.807], [6.479, 2.067, 2.857], [10.364, 5.871, 5.523], [7.869, 0.348, 4.321], [5.968, 11.067, 6.16], [5.007, 8.274, 1.007], [5.187, 8.031, 6.427], [10.074, 10.528, 2.872], [1.391, 0.522, 2.605], [9.198, 1.117, 9.308], [0.91, 0.672, 5.2], [9.511, 9.691, 5.107], [0.46, 3.672, 0.471], [10.27, 1.29, 0.959], [4.891, 9.982, 8.361]], "Si": [[0.099, 6.318, 9.647], [9.657, 0.435, 7.917], [10.339, 10.854, 1.286], [6.012, 4.163, 10.65]]}}, "structure_relaxed_by_dft": {"cubic_cell_side_angstrom": 11.035, "positions_angstrom": {"Ba": [[7.913, 7.023, 0.592], [1.069, 8.484, 4.181], [4.831, 1.611, 8.475], [9.147, 3.651, 9.524]], "Hf": [[10.086, 0.606, 4.923], [6.335, 1.762, 4.824], [4.255, 6.242, 1.786], [2.526, 0.024, 0.812], [0.932, 4.757, 6.673], [6.171, 7.674, 8.086], [6.47, 7.135, 4.222], [0.465, 2.325, 2.143], [8.087, 9.77, 3.0], [1.548, 8.277, 0.396], [3.633, 6.58, 6.305], [5.688, 1.026, 1.111], [8.924, 6.372, 6.892], [1.457, 1.707, 6.998], [7.604, 10.049, 6.036], [4.09, 9.858, 6.385], [1.764, 3.094, 9.972], [3.277, 4.148, 4.236], [6.556, 3.941, 2.379], [2.818, 0.937, 4.068], [4.657, 9.377, 2.726], [9.566, 3.949, 4.7], [3.452, 5.814, 9.513], [6.444, 4.626, 6.909], [4.756, 9.291, 10.243], [0.602, 5.442, 1.607], [8.135, 10.468, 10.054]], "O": [[10.844, 0.417, 7.155], [0.561, 10.117, 0.546], [8.58, 1.111, 6.45], [8.479, 10.23, 8.009], [4.043, 0.409, 2.272], [5.173, 5.504, 10.926], [0.361, 7.416, 1.801], [2.434, 5.448, 2.524], [2.03, 1.894, 0.546], [8.972, 9.868, 0.805], [10.007, 2.153, 3.637], [2.873, 6.715, 0.306], [2.209, 1.467, 8.847], [5.018, 5.845, 7.812], [6.441, 10.277, 1.874], [4.421, 7.611, 9.259], [4.475, 7.432, 3.495], [2.168, 5.702, 5.164], [7.383, 5.985, 5.545], [6.865, 0.742, 10.495], [6.111, 2.783, 6.51], [8.145, 7.801, 3.13], [3.131, 0.575, 6.475], [3.654, 10.076, 4.378], [4.37, 0.216, 10.824], [10.557, 4.584, 2.986], [5.455, 2.929, 0.46], [2.409, 3.34, 6.153], [0.552, 7.781, 9.758], [1.993, 2.817, 3.434], [6.41, 5.999, 2.518], [6.431, 3.814, 9.068], [2.722, 9.152, 1.971], [4.86, 5.172, 5.32], [10.564, 5.916, 8.159], [6.451, 9.202, 4.26], [4.616, 4.324, 2.633], [0.639, 3.362, 8.253], [2.759, 9.514, 10.386], [8.529, 4.337, 6.87], [10.138, 5.853, 10.857], [7.803, 8.165, 6.78], [1.417, 5.283, 9.981], [10.875, 3.063, 5.888], [3.565, 3.815, 9.624], [4.37, 2.237, 4.461], [2.716, 8.4, 6.309], [6.921, 8.839, 9.838], [7.433, 4.365, 0.509], [7.571, 6.238, 8.44], [7.576, 3.603, 4.15], [2.394, 5.867, 7.736], [6.374, 1.954, 2.734], [10.398, 5.714, 5.563], [7.849, 0.362, 4.252], [5.855, 0.098, 5.973], [5.048, 8.209, 1.004], [5.284, 7.934, 6.211], [10.122, 10.392, 2.947], [1.442, 0.499, 2.547], [9.323, 1.074, 9.297], [1.053, 0.621, 5.058], [9.403, 9.703, 5.188], [0.413, 3.665, 0.6], [10.156, 1.226, 1.033], [5.126, 9.8, 8.212]], "Si": [[0.122, 6.246, 9.651], [9.386, 0.56, 7.78], [10.333, 10.711, 1.351], [6.051, 4.151, 10.595]]}}, "run_times": ["melt and quench on the learned potential PET-MAD-S 1.6 (with VASP's single points, to correct its pressure), 6 runs (98 to 101 atoms): 4,189 to 13,715 s each on 4 vCPUs (AMD EPYC, Intel Xeon).", "r²SCAN+rVV10 relaxation in VASP, 6 runs (98 to 101 atoms): 394 to 1,651 s each on 16 vCPUs (AMD EPYC, Intel Xeon).", "r²SCAN response to a field in VASP, 4 runs (98 to 101 atoms): 1,567 to 3,409 s each on 16 vCPUs (AMD EPYC, Intel Xeon).", "r²SCAN+rVV10 force constants in VASP, 4 runs (98 to 101 atoms): 554 to 2,447 s each on 16 vCPUs (AMD EPYC, Intel Xeon).", "r²SCAN+rVV10 elastic constants in VASP, 5 runs (98 to 101 atoms): 842 to 4,617 s each on 16 vCPUs (AMD EPYC, Intel Xeon).", "HSE06 levels in VASP, 4 runs (98 to 101 atoms): 386 to 442 s each on 16 vCPUs (AMD EPYC).", "r²SCAN optical spectrum in VASP, 4 runs (98 to 101 atoms): 691 to 873 s each on 16 vCPUs (AMD EPYC).", "r²SCAN+rVV10 elastic constants in VASP, with no result: 931 s on 16 vCPUs (AMD EPYC)."]}